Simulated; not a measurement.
{"formula": "La3Ru2Sn3", "space_group": "C2/m", "property": "Bader charges", "method": {"name": "r²SCAN, with Bader's analysis of the density", "program": "our DFT code", "known_error": "In our tests on over 100 crystals, our DFT code's and VASP's mean charges of an element differed by 0.01 e in the median, and by about 0.3 e at most, in perchlorates, where our DFT code's match a calculation with all the electrons."}, "notes": ["Sites are numbered by element in the order of the structure's list, and are given only where an element's atoms differ by 0.05 e or more.", "A Bader charge is not an oxidation state: in a salt it's usually smaller, and in an alloy it also counts how the atoms share the space.", "Our own script averages the atoms' charges, and gives any maximum of the density on a bond between two like atoms of a non-metal or metalloid to those atoms.", "Electrons between the atoms, as in an electride, count as an atom's unless the density has a maximum there.", "The values leave out spin–orbit coupling."], "values": {"mean_charges_e": {"La": 1.31, "Ru": -1.04, "Sn": -0.62}, "charges_of_unlike_sites_e": {"La1": 1.4, "La2": 1.27, "Sn1": -1.1, "Sn2": -0.38}, "mean_basin_volumes_Å3": {"La": 23.8, "Ru": 22.3, "Sn": 30.9}}, "structure": {"cell": {"a": 16.809, "b": 4.826, "c": 5.199, "beta": 98.56}, "sites": [["La", "2a", 0, 0, 0], ["La", "4i", 0.1684, 0, 0.5737], ["Ru", "4i", 0.2074, 0, 0.0963], ["Sn", "2d", 0, 0.5, 0.5], ["Sn", "4i", 0.3598, 0, 0.9477]], "relaxed_in": "r²SCAN", "starting_structure": "a calculated one from the Alexandria database"}, "ground_state": {"method": "r²SCAN", "program": "our DFT code", "energy_above_hull_meV_per_atom": 21, "magnetic_order": "none"}, "run_times": {"this_property": ["Our DFT code, r²SCAN single point with Bader charges (8 atoms, 420 k-points): 15 s on 16 vCPUs (AMD EPYC)."]}}